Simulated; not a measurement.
{"formula": "Ba2BiIr3O12", "space_group": "C2/m", "property": "Bader charges", "method": {"name": "r²SCAN, with Bader's analysis of the density", "program": "our DFT code", "known_error": "In our tests on over 100 crystals, our DFT code's and VASP's mean charges of an element differed by 0.01 e in the median, and by about 0.3 e at most, in perchlorates, where our DFT code's match a calculation with all the electrons."}, "notes": ["Sites are numbered by element in the order of the structure's list, and are given only where an element's atoms differ by 0.05 e or more.", "A Bader charge is not an oxidation state: in a salt it's usually smaller, and in an alloy it also counts how the atoms share the space.", "Our own script averages the atoms' charges, and gives any maximum of the density on a bond between two like atoms of a non-metal or metalloid to those atoms.", "Electrons between the atoms, as in an electride, count as an atom's unless the density has a maximum there.", "The values leave out spin–orbit coupling.", "The remaining notes are on the crystal's structure and ground state.", "Without a U, r²SCAN can turn an insulating oxide or halide with moments into a metal.", "The magnetic orders were compared without spin–orbit coupling, which is strong on Ir, and can change which is lowest.", "r²SCAN can give a metal moments that are too large, or that the real one lacks, and can choose the wrong order."], "caution": "The crystal's structure or ground state is in some doubt; see the notes after the results.", "structure": {"cell": {"a": 12.221, "b": 6.993, "c": 7.278, "beta": 125.68}, "sites": [["Ba", "4i", 0.3984, 0, 0.6557], ["Bi", "2a", 0, 0, 0], ["Ir", "2c", 0, 0, 0.5], ["Ir", "4e", 0.25, 0.25, 0], ["O", "4i", 0.1012, 0, 0.3664], ["O", "4i", 0.2228, 0, 0.077], ["O", "8j", 0.1091, 0.3051, 0.0277], ["O", "8j", 0.1167, 0.2142, 0.6792]], "relaxed_in": "r²SCAN", "starting_structure": "a calculated one from the Alexandria database"}, "values": {"mean_charges_e": {"Ba": 1.68, "Bi": 2.17, "Ir": 2.17, "O": -1.0}, "charges_of_unlike_sites_e": {"Ir1": 2.09, "Ir2": 2.21, "O1": -1.08, "O2": -0.98, "O3": -1.01, "O4": -0.97}, "mean_basin_volumes_Å3": {"Ba": 26.1, "Bi": 15.2, "Ir": 11.0, "O": 12.7}}, "ground_state": {"method": "r²SCAN", "program": "our DFT code", "energy_above_hull_meV_per_atom": 39, "magnetic_order": "antiferromagnetic"}, "notes_on_the_results": {"notes": ["The remaining notes are on the crystal's structure and ground state.", "The crystal's relaxation began in space group R-3m with 18 atoms in the primitive cell, and didn't keep that symmetry.", "Against the structure on which the magnetic orders were first compared, the lowest one's relaxation strains the crystal by up to 2.6% and shifts atoms by up to 0.80 Å."]}, "run_times": {"this_property": ["Our DFT code, r²SCAN single point with Bader charges (36 atoms, 196 k-points, spin-polarised): 98 s on 16 vCPUs (AMD EPYC)."]}}